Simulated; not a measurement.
{"formula": "Ca4In2Sn5", "space_group": "P2/m", "property": "Bader charges", "method": {"name": "r²SCAN, with Bader's analysis of the density", "program": "our DFT code", "known_error": "In our tests on over 100 crystals, our DFT code's and VASP's mean charges of an element differed by 0.01 e in the median, and by about 0.3 e at most, in perchlorates, where our DFT code's match a calculation with all the electrons."}, "notes": ["Sites are numbered by element in the order of the structure's list, and are given only where an element's atoms differ by 0.05 e or more.", "A Bader charge is not an oxidation state: in a salt it's usually smaller, and in an alloy it also counts how the atoms share the space.", "Our own script averages the atoms' charges, and gives any maximum of the density on a bond between two like atoms of a non-metal or metalloid to those atoms.", "Electrons between the atoms, as in an electride, count as an atom's unless the density has a maximum there.", "The values leave out spin–orbit coupling."], "caution": "The crystal's structure or ground state is in some doubt; see the notes after the results.", "structure": {"cell": {"a": 8.264, "b": 3.449, "c": 10.511, "beta": 86.05}, "sites": [["Ca", "2m", 0.2106, 0, 0.4309], ["Ca", "2m", 0.3208, 0, 0.8963], ["In", "2n", 0.4383, 0.5, 0.6332], ["Sn", "1b", 0, 0.5, 0], ["Sn", "2n", 0.078, 0.5, 0.7004], ["Sn", "2n", 0.3153, 0.5, 0.1669]], "relaxed_in": "r²SCAN", "starting_structure": "a calculated one from the Alexandria database"}, "values": {"mean_charges_e": {"Ca": 1.31, "In": -0.65, "Sn": -0.79}, "charges_of_unlike_sites_e": {"Sn1": -0.49, "Sn2": -0.84, "Sn3": -0.89}, "mean_basin_volumes_Å3": {"Ca": 15.1, "In": 31.0, "Sn": 35.3}}, "ground_state": {"method": "r²SCAN", "program": "our DFT code", "energy_above_hull_meV_per_atom": 99, "magnetic_order": "none"}, "notes_on_the_results": {"notes": ["The remaining notes are on the crystal's structure and ground state.", "The crystal's relaxation moved far from the starting structure.", "Started from a learned potential's guess instead, DFT relaxes the crystal into another form, with space group P2/m and 29.69 Å³ per atom, which is 14 meV per atom lower, and which the energy above the hull doesn't count."]}, "run_times": {"this_property": ["Our DFT code, r²SCAN single point with Bader charges (11 atoms, 280 k-points): 10 s on 16 vCPUs (AMD EPYC)."]}}